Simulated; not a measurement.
{"formula": "TiCoAs", "space_group": "Pnma", "property": "optical response and colour of a metal", "method": {"name": "r²SCAN", "program": "dft", "known_error": "In our tests on 21 metals, its reflectance near 633 nm missed the measured one by 4 percentage points in the median, but by 19 to 28 in copper, TiN and AuAl₂, and in an earlier test by 38 in VN."}, "notes": ["The spectrum is that of independent particles, without local fields or spin–orbit coupling. The free electrons' damping isn't calculated, but taken as 0.1 eV. The transitions between bands are smeared by 0.1 eV, and their lifetimes, which would smooth peaks and dips, are left out.", "A reflectance is a flat surface's at normal incidence, and the colour is that of its mirror reflection in daylight. They and ε are means over polarisations. The film is free-standing and has that mean ε, and the sunlight is AM1.5G. The sphere is far smaller than the wavelength, and a value for a range is a mean over photon energy.", "The remaining notes are on the crystal's structure and ground state.", "r²SCAN puts the magnetic metals Cr, Fe and Co too low in energy beside many of their compounds, so one that has been made can seem unstable, most of all where that element is among its competing phases."], "caution": "Some of these results are doubtful; see the notes after them.", "values": {"unscreened_plasma_energy_of_free_electrons_eV": null, "polarisation_of_plasmon_and_onset": "none, as they are those of the mean ε", "lowest_plasmon_eV": null, "interband_onset_eV": null, "reflectance_percent": {"450 nm": 50, "550 nm": 55, "633 nm": 52, "650 nm": 53}, "permittivity_at_633_nm": {"ε1": 3.7, "ε2": 22}, "interband_ε2": {"0.5 eV": 38, "0.75 eV": 38, "1 eV": 43, "1.25 eV": 39, "1.5 eV": 29, "2 eV": 22, "3 eV": 14, "5 eV": 8.7}, "colour_CIELAB": {"L*": 78, "a*": -3, "b*": 4, "C*": 5}, "sunlight_absorbed_by_an_opaque_piece_percent": 44, "daylight_through_a_10_nm_film_percent": 20, "width_of_hyperbolic_range_eV": 0.0, "absorption_of_a_small_sphere_in_water_um2_per_um3": {"400 to 700 nm": 14, "700 to 1350 nm": 3.9}, "mean_interband_ε2_from_800_to_2500_nm": 38}, "structure": {"cell": {"a": 6.2, "b": 3.679, "c": 6.989}, "sites": [["Ti", "4c", 0.0242, 0.25, 0.1846], ["Co", "4c", 0.1362, 0.25, 0.5623], ["As", "4c", 0.2614, 0.25, 0.8803]], "relaxed_in": "r²SCAN", "starting_structure": "a calculated one from the Materials Cloud three-dimensional crystals database, as copied in the data set Massive Atomic Diversity"}, "ground_state": {"method": "r²SCAN", "program": "dft", "energy_above_hull_meV_per_atom": 95, "magnetic_order": "none"}, "notes_on_the_results": {"notes": ["In this method it is a semimetal, whose few free carriers depend on how the Fermi level is smeared. Their plasma energy comes out about 1.1 eV (0.9 along a, 1.2 along b and 1.1 along c), which is too rough to count as a value, and the plasmon gets none either.", "Up to 8 eV, the mean ε₂ of the transitions between bands has local peaks of 45 at 1.1 eV and 10 at 5.4 eV. It is already over 1 at 0.3 eV, the lowest energy that is looked at, so no onset is given.", "At 633 nm, by axis, ε is 9.3 + 16i along a, 1.1 + 18i along b and 0.82 + 33i along c. Depending on the polarisation, it reflects 44% along a, 51% along b and 61% along c, a contrast of 17 points.", "The absorption of a small sphere of it in water has no strong, clear peak between 0.5 and 5 eV, but rises to 42 μm² per μm³ by 5 eV. The sphere's plasmon needs ε₁ near −3.5 and a small ε₂.", "From 3.03 eV to 4.33 eV, ε₁ is negative for one polarisation and positive for another, and that is the widest of several such stretches. But to count as hyperbolic it has to be larger in size than ε₂ in both, and no such range is 0.05 eV wide. Within that stretch it comes nearest at 3.49 eV, where ε is −1.7 + 13i along a, 2.1 + 11i along b and −2.0 + 11i along c.", "The remaining notes are on the crystal's structure and ground state.", "The crystal lies 95 meV per atom above another structure of this formula, one built by analogy with a form of TiCoSb, in space group F-43m."]}, "run_times": {"this_property": ["r²SCAN single point with independent-particle optics (12 atoms, 400 k-points, 91 empty bands): 63 min on 4 vCPUs (AMD EPYC)."]}}